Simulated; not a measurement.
{"series": "Cl atoms in place of O in amorphous In–Ga–Zn oxides with In:Ga = 2:1", "what_changes": "Zn's share of the cations, and the rate of cooling where the members' names differ in it", "about": "These values are gathered from the members' own records, and the series may have further members that aren't given here. A pair of members is compared in the methods that have both. The methods disagree on it if two put it in opposite orders, each by more than any stated margin, and it's otherwise too close to tell if one is within that margin. Signs are counted likewise. A percentage is null where the mean size is within the margin. Agreement between methods doesn't show that they're right.", "quantities": [{"quantity": "the mean over sites of the barrier of the lowest hop found at charge +1 (Cl moves to another place), in eV", "methods_and_checks": ["Plane-wave PAW DFT in our DFT code, in periodic amorphous cells of about 72 metal atoms that a learned potential quenched and r²SCAN relaxed. r²SCAN found the structures, and the hybrids are single points there. DD-PBE0 has 1/ε∞ of exact exchange, and HISS is a double range-separated hybrid. Each site is an O that was chosen at random, apart from its cell's others. \"HSE06, relaxed\" is no single point, but has each structure converged again in HSE06. At each charge DFT relaxed starting structures about the site. Where a first round of those gave a form of the wanted sort, with an even number of electrons, a learned potential proposed more. The lowest form of that sort was taken, which needn't be the lowest in the cell. Where hops were searched, it then settled, step by step, into any lower minimum that it reaches with its charge kept, either over less than 0.2 eV or, if that minimum is no hop away, by a way no higher than its lowest hop. The film wasn't annealed about it. At +1 it's the ion Cl⁻ at the chosen O's site, or within 2.5 Å of it. At −1, r²SCAN searched for a form that traps two further electrons on metals, of which one lies within 4.2 Å of that site or of the ion. Where there is none, or the level (+1/−1) lies over the conduction edge, it's a shallow donor as far as this search shows, and any such trap is at most metastable. Its starts had the ion at or beside its site, so that form and level are for an ion that has had no time to diffuse away. Parting into a neutral vacancy and a distant ion is often lower, and is estimated apart, where both were calculated. That adds the vacancy's formation energy to that of the added ion that is its cell's lowest in r²SCAN, with no interaction or barrier. Charge 0 wasn't searched, since all three traps of one electron that we tested gave it to the band in a larger cell. A hop moves the defect by over 1.5 Å, or changes which anions are bonded to each other. It keeps its charge all the way, and in r²SCAN has a barrier back of at least 0.15 eV. Ways on which the charge leaves for a band weren't aimed at, and don't count. A move of under 2.5 Å counts only if the ion both loses a metal and gains one. Changing places with an O was hardly searched. A hop may only cross the void that it's in, and leaving that can take several times as much, so the lowest doesn't show how mobile it is. Its hops were aimed at places between the film's atoms. Most leave its own site vacant, though an O may move in. Those by way of a second vacancy, which may be far lower, weren't searched. A hop's barrier is r²SCAN's highest saddle over the start, with no zero-point energy or correction for images. Where it has several, those within 0.1 eV of that one were tested too, and some lower ones, as where its prefactor is large. Its rate adds the waiting time over any of them that lengthens the wait by a quarter or more in some method. An untested one may still be the slowest. A rate is along that one way, and counts no time in any minimum but the start. A hop's end may fall further. A single hop may be undone, so these aren't the activation energies of diffusion. A hop is a site's lowest of its sort in r²SCAN, even where the defect would sooner ionise. A site has no value where none of that sort was converged, and may have none where its search suggests a lower one, so those that have one needn't be typical. Nor has it one in a method in which the hop is shallow, with a filled level at its start or a counted saddle over the conduction edge or within 0.3 eV of it. Of a site's hops that end with the same sort of bonds among anions, only the lowest counts, and none does where a lower way was left unjoined. Two sites that lead to one form and hop count once. The methods share their sites, so they can agree on a difference that is only the sites' scatter. At 14 sites of seven such defects in two compositions, r²SCAN's search was repeated with about twice the starts and paths. Two, of F and Cl in an O's place, found lower starts and hadn't ended. Of the others' 14 lowest barriers, eight stayed within 0.05 eV, and six fell, by 3 to 23%, so a lower hop is often missed. Converged again in cells four times as large, in r²SCAN at the lower cutoff, 13 barriers moved by 0.06 eV (root mean square; 4% of their mean), and one of them by about 20%. Another, which moves 26 atoms, didn't converge there. At the same structures, 94 r²SCAN barriers, none of them O₂'s, differed in VASP by 0.05 eV (root mean square; 4% of their mean), and the oxide ion's by 9%. Against the RPA at the same structures, 131 barriers of F, Cl, N₂ and the oxide ion differed by 8% in r²SCAN, 4% in HSE06, 5% in DD-PBE0 and 14% in HISS (root mean squares, over their mean of 1.3 eV). These defects' prefactors weren't tested, and nor was the harmonic approximation. We know of no measured barrier or rate that is surely this defect's, so these values are unchecked."], "members": [{"member": "In:Ga:Zn = 2:1:0, cooled at 10 K/ps", "note": "Over 6 of 8 sites, with a standard error of about 0.19. Those that have it needn't be typical.", "r²SCAN": 1.79, "HSE06": 1.79, "DD-PBE0": 1.81, "HISS": 1.91, "HSE06, relaxed": 1.8}, {"member": "In:Ga:Zn = 2:1:1, cooled at 10 K/ps", "note": "Over 8 of 8 sites, with a standard error of about 0.25.", "r²SCAN": 1.76, "HSE06": 1.74, "DD-PBE0": 1.75, "HISS": 1.8, "HSE06, relaxed": 1.74}, {"member": "In:Ga:Zn = 4:2:3, cooled at 10 K/ps", "note": "Over 5 of 6 sites, with a standard error of about 0.15.", "r²SCAN": 1.28, "HSE06": 1.35, "DD-PBE0": 1.36, "HISS": 1.46, "HSE06, relaxed": 1.35}, {"member": "In:Ga:Zn = 2:1:2, cooled at 10 K/ps", "note": "Over 5 of 7 sites, with a standard error of about 0.40. Those that have it needn't be typical.", "r²SCAN": 1.73, "HSE06": 1.7, "DD-PBE0": 1.69, "HISS": 1.69, "HSE06, relaxed": 1.69}], "agreement": {"margin": 0.57, "all methods": {"on_each_member's_sign": {"agree": 4, "disagree": 0}, "on_each_pair's_order": {"agree": 0, "disagree": 0, "too_close_to_tell": 6}}, "HSE06 against r²SCAN": {"on_each_member's_sign": {"agree": 4, "disagree": 0}, "on_each_pair's_order": {"agree": 0, "disagree": 0, "too_close_to_tell": 6}, "mean_difference": 0.005, "mean_absolute_difference_as_percent_of_the_mean_size": 1.8, "mean_absolute_difference_in_changes_between_members_as_percent_of_their_mean_size": null}, "DD-PBE0 against r²SCAN": {"on_each_member's_sign": {"agree": 4, "disagree": 0}, "on_each_pair's_order": {"agree": 0, "disagree": 0, "too_close_to_tell": 6}, "mean_difference": 0.0125, "mean_absolute_difference_as_percent_of_the_mean_size": 2.3, "mean_absolute_difference_in_changes_between_members_as_percent_of_their_mean_size": null}, "HISS against r²SCAN": {"on_each_member's_sign": {"agree": 4, "disagree": 0}, "on_each_pair's_order": {"agree": 0, "disagree": 0, "too_close_to_tell": 6}, "mean_difference": 0.075, "mean_absolute_difference_as_percent_of_the_mean_size": 5.8, "mean_absolute_difference_in_changes_between_members_as_percent_of_their_mean_size": null}, "HSE06, relaxed against r²SCAN": {"on_each_member's_sign": {"agree": 4, "disagree": 0}, "on_each_pair's_order": {"agree": 0, "disagree": 0, "too_close_to_tell": 6}, "mean_difference": 0.005, "mean_absolute_difference_as_percent_of_the_mean_size": 2.1, "mean_absolute_difference_in_changes_between_members_as_percent_of_their_mean_size": null}}}, {"quantity": "the mean over sites of log10 of the rate per second of the lowest hop found at charge +1 (Cl moves to another place), at 400 °C", "methods_and_checks": ["Plane-wave PAW DFT in our DFT code, in periodic amorphous cells of about 72 metal atoms that a learned potential quenched and r²SCAN relaxed. r²SCAN found the structures, and the hybrids are single points there. DD-PBE0 has 1/ε∞ of exact exchange, and HISS is a double range-separated hybrid. Each site is an O that was chosen at random, apart from its cell's others. \"HSE06, relaxed\" is no single point, but has each structure converged again in HSE06. At each charge DFT relaxed starting structures about the site. Where a first round of those gave a form of the wanted sort, with an even number of electrons, a learned potential proposed more. The lowest form of that sort was taken, which needn't be the lowest in the cell. Where hops were searched, it then settled, step by step, into any lower minimum that it reaches with its charge kept, either over less than 0.2 eV or, if that minimum is no hop away, by a way no higher than its lowest hop. The film wasn't annealed about it. At +1 it's the ion Cl⁻ at the chosen O's site, or within 2.5 Å of it. At −1, r²SCAN searched for a form that traps two further electrons on metals, of which one lies within 4.2 Å of that site or of the ion. Where there is none, or the level (+1/−1) lies over the conduction edge, it's a shallow donor as far as this search shows, and any such trap is at most metastable. Its starts had the ion at or beside its site, so that form and level are for an ion that has had no time to diffuse away. Parting into a neutral vacancy and a distant ion is often lower, and is estimated apart, where both were calculated. That adds the vacancy's formation energy to that of the added ion that is its cell's lowest in r²SCAN, with no interaction or barrier. Charge 0 wasn't searched, since all three traps of one electron that we tested gave it to the band in a larger cell. A hop moves the defect by over 1.5 Å, or changes which anions are bonded to each other. It keeps its charge all the way, and in r²SCAN has a barrier back of at least 0.15 eV. Ways on which the charge leaves for a band weren't aimed at, and don't count. A move of under 2.5 Å counts only if the ion both loses a metal and gains one. Changing places with an O was hardly searched. A hop may only cross the void that it's in, and leaving that can take several times as much, so the lowest doesn't show how mobile it is. Its hops were aimed at places between the film's atoms. Most leave its own site vacant, though an O may move in. Those by way of a second vacancy, which may be far lower, weren't searched. A hop's barrier is r²SCAN's highest saddle over the start, with no zero-point energy or correction for images. Where it has several, those within 0.1 eV of that one were tested too, and some lower ones, as where its prefactor is large. Its rate adds the waiting time over any of them that lengthens the wait by a quarter or more in some method. An untested one may still be the slowest. A rate is along that one way, and counts no time in any minimum but the start. A hop's end may fall further. A single hop may be undone, so these aren't the activation energies of diffusion. A hop is a site's lowest of its sort in r²SCAN, even where the defect would sooner ionise. A site has no value where none of that sort was converged, and may have none where its search suggests a lower one, so those that have one needn't be typical. Nor has it one in a method in which the hop is shallow, with a filled level at its start or a counted saddle over the conduction edge or within 0.3 eV of it. Of a site's hops that end with the same sort of bonds among anions, only the lowest counts, and none does where a lower way was left unjoined. Rates are from harmonic transition-state theory with quantum modes and no thermal expansion, times Skodje and Truhlar's tunnelling factor for a parabolic barrier. A prefactor is one saddle's rate divided by exp(−barrier/kT), so it includes the zero-point energy, which the barrier leaves out. Every method's rate has r²SCAN's prefactor, in which any other mode within 15 cm⁻¹ of zero counts as 15. Two sites that lead to one form and hop count once. The methods share their sites, so they can agree on a difference that is only the sites' scatter. At 14 sites of seven such defects in two compositions, r²SCAN's search was repeated with about twice the starts and paths. Two, of F and Cl in an O's place, found lower starts and hadn't ended. Of the others' 14 lowest barriers, eight stayed within 0.05 eV, and six fell, by 3 to 23%, so a lower hop is often missed. Converged again in cells four times as large, in r²SCAN at the lower cutoff, 13 barriers moved by 0.06 eV (root mean square; 4% of their mean), and one of them by about 20%. Another, which moves 26 atoms, didn't converge there. At the same structures, 94 r²SCAN barriers, none of them O₂'s, differed in VASP by 0.05 eV (root mean square; 4% of their mean), and the oxide ion's by 9%. Against the RPA at the same structures, 131 barriers of F, Cl, N₂ and the oxide ion differed by 8% in r²SCAN, 4% in HSE06, 5% in DD-PBE0 and 14% in HISS (root mean squares, over their mean of 1.3 eV). These defects' prefactors weren't tested, and nor was the harmonic approximation. We know of no measured barrier or rate that is surely this defect's, so these values are unchecked."], "members": [{"member": "In:Ga:Zn = 2:1:0, cooled at 10 K/ps", "note": "Over 6 of 8 sites, with a standard error of about 1.84. Those that have it needn't be typical.", "r²SCAN": -0.6, "HSE06": -0.6, "DD-PBE0": -0.7, "HISS": -1.5, "HSE06, relaxed": -0.7}, {"member": "In:Ga:Zn = 2:1:1, cooled at 10 K/ps", "note": "Over 8 of 8 sites, with a standard error of about 1.70.", "r²SCAN": -0.4, "HSE06": -0.2, "DD-PBE0": -0.3, "HISS": -0.7, "HSE06, relaxed": -0.2}, {"member": "In:Ga:Zn = 4:2:3, cooled at 10 K/ps", "note": "Over 5 of 6 sites, with a standard error of about 0.84.", "r²SCAN": 3.1, "HSE06": 2.7, "DD-PBE0": 2.6, "HISS": 1.9, "HSE06, relaxed": 2.6}, {"member": "In:Ga:Zn = 2:1:2, cooled at 10 K/ps", "note": "Over 5 of 7 sites, with a standard error of about 3.01. Those that have it needn't be typical.", "r²SCAN": -0.8, "HSE06": -0.6, "DD-PBE0": -0.5, "HISS": -0.5, "HSE06, relaxed": -0.5}], "agreement": {"margin": 4.25, "all methods": {"on_each_member's_sign": {"agree": 0, "disagree": 0, "too_close_to_tell": 4}, "on_each_pair's_order": {"agree": 0, "disagree": 0, "too_close_to_tell": 6}}, "HSE06 against r²SCAN": {"on_each_member's_sign": {"agree": 0, "disagree": 0, "too_close_to_tell": 4}, "on_each_pair's_order": {"agree": 0, "disagree": 0, "too_close_to_tell": 6}, "mean_difference": 0.0, "mean_absolute_difference_as_percent_of_the_mean_size": null, "mean_absolute_difference_in_changes_between_members_as_percent_of_their_mean_size": null}, "DD-PBE0 against r²SCAN": {"on_each_member's_sign": {"agree": 0, "disagree": 0, "too_close_to_tell": 4}, "on_each_pair's_order": {"agree": 0, "disagree": 0, "too_close_to_tell": 6}, "mean_difference": -0.05, "mean_absolute_difference_as_percent_of_the_mean_size": null, "mean_absolute_difference_in_changes_between_members_as_percent_of_their_mean_size": null}, "HISS against r²SCAN": {"on_each_member's_sign": {"agree": 0, "disagree": 0, "too_close_to_tell": 4}, "on_each_pair's_order": {"agree": 0, "disagree": 0, "too_close_to_tell": 6}, "mean_difference": -0.525, "mean_absolute_difference_as_percent_of_the_mean_size": null, "mean_absolute_difference_in_changes_between_members_as_percent_of_their_mean_size": null}, "HSE06, relaxed against r²SCAN": {"on_each_member's_sign": {"agree": 0, "disagree": 0, "too_close_to_tell": 4}, "on_each_pair's_order": {"agree": 0, "disagree": 0, "too_close_to_tell": 6}, "mean_difference": -0.025, "mean_absolute_difference_as_percent_of_the_mean_size": null, "mean_absolute_difference_in_changes_between_members_as_percent_of_their_mean_size": null}}}, {"quantity": "the mean over sites of the formation energy at charge +1, in eV", "methods_and_checks": ["Plane-wave PAW DFT in our DFT code, in periodic amorphous cells of about 72 metal atoms that a learned potential quenched and r²SCAN relaxed. r²SCAN found the structures, and the hybrids are single points there. DD-PBE0 has 1/ε∞ of exact exchange, and HISS is a double range-separated hybrid. Each site is an O that was chosen at random, apart from its cell's others. \"HSE06, relaxed\" is no single point, but has each structure converged again in HSE06. At each charge DFT relaxed starting structures about the site. Where a first round of those gave a form of the wanted sort, with an even number of electrons, a learned potential proposed more. The lowest form of that sort was taken, which needn't be the lowest in the cell. Where hops were searched, it then settled, step by step, into any lower minimum that it reaches with its charge kept, either over less than 0.2 eV or, if that minimum is no hop away, by a way no higher than its lowest hop. The film wasn't annealed about it. At +1 it's the ion Cl⁻ at the chosen O's site, or within 2.5 Å of it. At −1, r²SCAN searched for a form that traps two further electrons on metals, of which one lies within 4.2 Å of that site or of the ion. Where there is none, or the level (+1/−1) lies over the conduction edge, it's a shallow donor as far as this search shows, and any such trap is at most metastable. Its starts had the ion at or beside its site, so that form and level are for an ion that has had no time to diffuse away. Parting into a neutral vacancy and a distant ion is often lower, and is estimated apart, where both were calculated. That adds the vacancy's formation energy to that of the added ion that is its cell's lowest in r²SCAN, with no interaction or barrier. Charge 0 wasn't searched, since all three traps of one electron that we tested gave it to the band in a larger cell. A formation energy has the Fermi level at the same method's conduction edge, counts Cl from ½Cl₂ and O from ½O₂ at rest, and has Kumagai and Oba's correction for a charge's images. A level (q/q′) is the Fermi level at which those charges' lowest forms tie. Unless they say otherwise, levels are counted from the same method's conduction edge in the perfect cell, with its atoms at rest, so a positive one is in the band. The valence edge is that cell's highest filled level, and a level under it means that the holes would rather be in the band. Two charges' forms may lie at different places, and what is calculated from both then includes the energy of that move. A site that has no such form, as one that traps nothing, has no value. Two sites that lead to one form count once. The methods share their sites, so they can agree on a difference that is only the sites' scatter. At 30 sites of ten such defects in three compositions, r²SCAN's search was repeated with up to twice the starts and other random shakes. Of their 55 forms, 51 kept their energy within 0.05 eV. The other four differed by 0.3 to 0.5 eV (20 to 35% of r²SCAN's mean gap), two each way, so a search can miss a lower form. The two that fell were among the five traps beside F or Cl, so the level (+1/−1) may well be too high, there by 0.15 eV. In cells four times as large, relaxed again in r²SCAN at the lower cutoff and with no new search, 55 formation energies moved by 0.13 eV, and 39 levels by 0.12 (root mean squares; both about 9% of that gap). Those of charged added O, of two holes and of two trapped electrons moved by up to 0.5. At the same structures, 16 r²SCAN levels differed in VASP by 0.04 eV, and 47 formation energies by 0.08 (root mean squares; 3 and 6% of that gap). At 15 sites this defect's formation energy at +1 was higher there, by 0.13 eV (9%) on average, for a reason that we haven't traced. From each method's conduction edge, 27 two-electron levels of added O, and of N, F or Cl in an O's place, lay on average 0.60 eV higher in r²SCAN than in the RPA with G₀W₀'s edge, and 0.42 higher in HSE06 (20 and 14% of G₀W₀'s gap). DD-PBE0's and HISS's differed from the RPA's by 2 and 4% of it (root mean squares). No energy or level of this defect in an amorphous film was compared with a measurement, so those and their trends with composition are unchecked. In crystals, the enthalpies of making ZnCl₂, GaCl₃ and InCl₃ from their metals' oxides and Cl₂, with O₂ given off, were compared with measured ones, at 298 K and with r²SCAN's harmonic modes. HSE06's were 0.06 eV off for each Cl (a root mean square; 25% of these small enthalpies), within our bar of 0.2 eV, r²SCAN's 28%, DD-PBE0's 24% and HISS's 9%. HSE06's changes between metals were off by 12% of the measured changes, within our bar of 50%. None has dispersion, which would lower these open crystals, so errors may cancel there. HSE06's gap of amorphous InGaZnO₄ is 21% under measured ones, and DD-PBE0's and HISS's are 8 to 9% over."], "members": [{"member": "In:Ga:Zn = 2:1:0, cooled at 10 K/ps", "note": "Over 8 of 8 sites, with a standard error of about 0.09. At 1 of the 8 sites r²SCAN found no trap for further electrons at the defect. Hops were searched at 8 sites, which lets a form settle lower.", "r²SCAN": 1.59, "HSE06": 1.81, "DD-PBE0": 2.14, "HISS": 2.24, "HSE06, relaxed": 1.86}, {"member": "In:Ga:Zn = 2:1:1, cooled at 10 K/ps", "note": "Over 7 of 8 sites, with a standard error of about 0.20. Hops were searched at 7 sites, which lets a form settle lower.", "r²SCAN": 1.71, "HSE06": 1.96, "DD-PBE0": 2.31, "HISS": 2.36, "HSE06, relaxed": 2.0}, {"member": "In:Ga:Zn = 4:2:3, cooled at 10 K/ps", "note": "Over 6 of 6 sites, with a standard error of about 0.26. Hops were searched at 5 sites, which lets a form settle lower.", "r²SCAN": 1.37, "HSE06": 1.63, "DD-PBE0": 1.97, "HISS": 1.99, "HSE06, relaxed": 1.67}, {"member": "In:Ga:Zn = 2:1:2, cooled at 10 K/ps", "note": "Over 7 of 7 sites, with a standard error of about 0.28. Hops were searched at 7 sites, which lets a form settle lower.", "r²SCAN": 1.39, "HSE06": 1.67, "DD-PBE0": 2.01, "HISS": 2.06, "HSE06, relaxed": 1.71}], "agreement": {"margin": 0.4, "all methods": {"on_each_member's_sign": {"agree": 4, "disagree": 0}, "on_each_pair's_order": {"agree": 0, "disagree": 0, "too_close_to_tell": 6}}, "HSE06 against r²SCAN": {"on_each_member's_sign": {"agree": 4, "disagree": 0}, "on_each_pair's_order": {"agree": 0, "disagree": 0, "too_close_to_tell": 6}, "mean_difference": 0.252, "mean_absolute_difference_as_percent_of_the_mean_size": 16.7, "mean_absolute_difference_in_changes_between_members_as_percent_of_their_mean_size": null}, "DD-PBE0 against r²SCAN": {"on_each_member's_sign": {"agree": 4, "disagree": 0}, "on_each_pair's_order": {"agree": 0, "disagree": 0, "too_close_to_tell": 6}, "mean_difference": 0.593, "mean_absolute_difference_as_percent_of_the_mean_size": 39.1, "mean_absolute_difference_in_changes_between_members_as_percent_of_their_mean_size": null}, "HISS against r²SCAN": {"on_each_member's_sign": {"agree": 4, "disagree": 0}, "on_each_pair's_order": {"agree": 0, "disagree": 0, "too_close_to_tell": 6}, "mean_difference": 0.647, "mean_absolute_difference_as_percent_of_the_mean_size": 42.7, "mean_absolute_difference_in_changes_between_members_as_percent_of_their_mean_size": null}, "HSE06, relaxed against r²SCAN": {"on_each_member's_sign": {"agree": 4, "disagree": 0}, "on_each_pair's_order": {"agree": 0, "disagree": 0, "too_close_to_tell": 6}, "mean_difference": 0.295, "mean_absolute_difference_as_percent_of_the_mean_size": 19.5, "mean_absolute_difference_in_changes_between_members_as_percent_of_their_mean_size": null}}}, {"quantity": "the mean over sites of the level (+1/−1) from the conduction edge, in eV", "methods_and_checks": ["Plane-wave PAW DFT in our DFT code, in periodic amorphous cells of about 72 metal atoms that a learned potential quenched and r²SCAN relaxed. r²SCAN found the structures, and the hybrids are single points there. DD-PBE0 has 1/ε∞ of exact exchange, and HISS is a double range-separated hybrid. Each site is an O that was chosen at random, apart from its cell's others. \"HSE06, relaxed\" is no single point, but has each structure converged again in HSE06. At each charge DFT relaxed starting structures about the site. Where a first round of those gave a form of the wanted sort, with an even number of electrons, a learned potential proposed more. The lowest form of that sort was taken, which needn't be the lowest in the cell. Where hops were searched, it then settled, step by step, into any lower minimum that it reaches with its charge kept, either over less than 0.2 eV or, if that minimum is no hop away, by a way no higher than its lowest hop. The film wasn't annealed about it. At +1 it's the ion Cl⁻ at the chosen O's site, or within 2.5 Å of it. At −1, r²SCAN searched for a form that traps two further electrons on metals, of which one lies within 4.2 Å of that site or of the ion. Where there is none, or the level (+1/−1) lies over the conduction edge, it's a shallow donor as far as this search shows, and any such trap is at most metastable. Its starts had the ion at or beside its site, so that form and level are for an ion that has had no time to diffuse away. Parting into a neutral vacancy and a distant ion is often lower, and is estimated apart, where both were calculated. That adds the vacancy's formation energy to that of the added ion that is its cell's lowest in r²SCAN, with no interaction or barrier. Charge 0 wasn't searched, since all three traps of one electron that we tested gave it to the band in a larger cell. A formation energy has the Fermi level at the same method's conduction edge, counts Cl from ½Cl₂ and O from ½O₂ at rest, and has Kumagai and Oba's correction for a charge's images. A level (q/q′) is the Fermi level at which those charges' lowest forms tie. Unless they say otherwise, levels are counted from the same method's conduction edge in the perfect cell, with its atoms at rest, so a positive one is in the band. The valence edge is that cell's highest filled level, and a level under it means that the holes would rather be in the band. Two charges' forms may lie at different places, and what is calculated from both then includes the energy of that move. A site that has no such form, as one that traps nothing, has no value. Two sites that lead to one form count once. The methods share their sites, so they can agree on a difference that is only the sites' scatter. At 30 sites of ten such defects in three compositions, r²SCAN's search was repeated with up to twice the starts and other random shakes. Of their 55 forms, 51 kept their energy within 0.05 eV. The other four differed by 0.3 to 0.5 eV (20 to 35% of r²SCAN's mean gap), two each way, so a search can miss a lower form. The two that fell were among the five traps beside F or Cl, so the level (+1/−1) may well be too high, there by 0.15 eV. In cells four times as large, relaxed again in r²SCAN at the lower cutoff and with no new search, 55 formation energies moved by 0.13 eV, and 39 levels by 0.12 (root mean squares; both about 9% of that gap). Those of charged added O, of two holes and of two trapped electrons moved by up to 0.5. At the same structures, 16 r²SCAN levels differed in VASP by 0.04 eV, and 47 formation energies by 0.08 (root mean squares; 3 and 6% of that gap). At 15 sites this defect's formation energy at +1 was higher there, by 0.13 eV (9%) on average, for a reason that we haven't traced. From each method's conduction edge, 27 two-electron levels of added O, and of N, F or Cl in an O's place, lay on average 0.60 eV higher in r²SCAN than in the RPA with G₀W₀'s edge, and 0.42 higher in HSE06 (20 and 14% of G₀W₀'s gap). DD-PBE0's and HISS's differed from the RPA's by 2 and 4% of it (root mean squares). No energy or level of this defect in an amorphous film was compared with a measurement, so those and their trends with composition are unchecked. In crystals, the enthalpies of making ZnCl₂, GaCl₃ and InCl₃ from their metals' oxides and Cl₂, with O₂ given off, were compared with measured ones, at 298 K and with r²SCAN's harmonic modes. HSE06's were 0.06 eV off for each Cl (a root mean square; 25% of these small enthalpies), within our bar of 0.2 eV, r²SCAN's 28%, DD-PBE0's 24% and HISS's 9%. HSE06's changes between metals were off by 12% of the measured changes, within our bar of 50%. None has dispersion, which would lower these open crystals, so errors may cancel there. HSE06's gap of amorphous InGaZnO₄ is 21% under measured ones, and DD-PBE0's and HISS's are 8 to 9% over."], "members": [{"member": "In:Ga:Zn = 2:1:0, cooled at 10 K/ps", "note": "Over 7 of 8 sites, with a standard error of about 0.12. It leaves out the 1 at which r²SCAN found no trap. At 5 of the 7 the trap is shallow in r²SCAN, and a larger cell may not hold it. Hops were searched at 8 sites, which lets a form settle lower.", "r²SCAN": 1.24, "HSE06": 1.04, "DD-PBE0": 0.71, "HISS": 0.72, "HSE06, relaxed": 1.0}, {"member": "In:Ga:Zn = 2:1:1, cooled at 10 K/ps", "note": "Over 8 of 8 sites, with a standard error of about 0.13. At 6 of the 8 the trap is shallow in r²SCAN, and a larger cell may not hold it. Hops were searched at 7 sites, which lets a form settle lower.", "r²SCAN": 0.82, "HSE06": 0.65, "DD-PBE0": 0.29, "HISS": 0.38}, {"member": "In:Ga:Zn = 4:2:3, cooled at 10 K/ps", "note": "Over 6 of 6 sites, with a standard error of about 0.05. At 6 of the 6 the trap is shallow in r²SCAN, and a larger cell may not hold it. Hops were searched at 5 sites, which lets a form settle lower.", "r²SCAN": 1.1, "HSE06": 0.92, "DD-PBE0": 0.56, "HISS": 0.65, "HSE06, relaxed": 0.87}, {"member": "In:Ga:Zn = 2:1:2, cooled at 10 K/ps", "note": "Over 6 of 7 sites, with a standard error of about 0.23. At 5 of the 6 the trap is shallow in r²SCAN, and a larger cell may not hold it. Hops were searched at 7 sites, which lets a form settle lower.", "r²SCAN": 1.14, "HSE06": 0.97, "DD-PBE0": 0.62, "HISS": 0.73, "HSE06, relaxed": 0.93}], "agreement": {"margin": 0.32, "all methods": {"on_each_member's_sign": {"agree": 3, "disagree": 0, "too_close_to_tell": 1}, "on_each_pair's_order": {"agree": 1, "disagree": 0, "too_close_to_tell": 5}}, "HSE06 against r²SCAN": {"on_each_member's_sign": {"agree": 4, "disagree": 0}, "on_each_pair's_order": {"agree": 1, "disagree": 0, "too_close_to_tell": 5}, "mean_difference": -0.18, "mean_absolute_difference_as_percent_of_the_mean_size": 16.7, "mean_absolute_difference_in_changes_between_members_as_percent_of_their_mean_size": null}, "DD-PBE0 against r²SCAN": {"on_each_member's_sign": {"agree": 3, "disagree": 0, "too_close_to_tell": 1}, "on_each_pair's_order": {"agree": 1, "disagree": 0, "too_close_to_tell": 5}, "mean_difference": -0.53, "mean_absolute_difference_as_percent_of_the_mean_size": 49.3, "mean_absolute_difference_in_changes_between_members_as_percent_of_their_mean_size": null}, "HISS against r²SCAN": {"on_each_member's_sign": {"agree": 4, "disagree": 0}, "on_each_pair's_order": {"agree": 1, "disagree": 0, "too_close_to_tell": 5}, "mean_difference": -0.455, "mean_absolute_difference_as_percent_of_the_mean_size": 42.3, "mean_absolute_difference_in_changes_between_members_as_percent_of_their_mean_size": null}, "HSE06, relaxed against r²SCAN": {"on_each_member's_sign": {"agree": 3, "disagree": 0}, "on_each_pair's_order": {"agree": 0, "disagree": 0, "too_close_to_tell": 3}, "mean_difference": -0.227, "mean_absolute_difference_as_percent_of_the_mean_size": 19.5, "mean_absolute_difference_in_changes_between_members_as_percent_of_their_mean_size": null}}}, {"quantity": "the mean over sites of the formation energy at charge −1, in eV", "methods_and_checks": ["Plane-wave PAW DFT in our DFT code, in periodic amorphous cells of about 72 metal atoms that a learned potential quenched and r²SCAN relaxed. r²SCAN found the structures, and the hybrids are single points there. DD-PBE0 has 1/ε∞ of exact exchange, and HISS is a double range-separated hybrid. Each site is an O that was chosen at random, apart from its cell's others. \"HSE06, relaxed\" is no single point, but has each structure converged again in HSE06. At each charge DFT relaxed starting structures about the site. Where a first round of those gave a form of the wanted sort, with an even number of electrons, a learned potential proposed more. The lowest form of that sort was taken, which needn't be the lowest in the cell. Where hops were searched, it then settled, step by step, into any lower minimum that it reaches with its charge kept, either over less than 0.2 eV or, if that minimum is no hop away, by a way no higher than its lowest hop. The film wasn't annealed about it. At +1 it's the ion Cl⁻ at the chosen O's site, or within 2.5 Å of it. At −1, r²SCAN searched for a form that traps two further electrons on metals, of which one lies within 4.2 Å of that site or of the ion. Where there is none, or the level (+1/−1) lies over the conduction edge, it's a shallow donor as far as this search shows, and any such trap is at most metastable. Its starts had the ion at or beside its site, so that form and level are for an ion that has had no time to diffuse away. Parting into a neutral vacancy and a distant ion is often lower, and is estimated apart, where both were calculated. That adds the vacancy's formation energy to that of the added ion that is its cell's lowest in r²SCAN, with no interaction or barrier. Charge 0 wasn't searched, since all three traps of one electron that we tested gave it to the band in a larger cell. A formation energy has the Fermi level at the same method's conduction edge, counts Cl from ½Cl₂ and O from ½O₂ at rest, and has Kumagai and Oba's correction for a charge's images. A level (q/q′) is the Fermi level at which those charges' lowest forms tie. Unless they say otherwise, levels are counted from the same method's conduction edge in the perfect cell, with its atoms at rest, so a positive one is in the band. The valence edge is that cell's highest filled level, and a level under it means that the holes would rather be in the band. Two charges' forms may lie at different places, and what is calculated from both then includes the energy of that move. A site that has no such form, as one that traps nothing, has no value. Two sites that lead to one form count once. The methods share their sites, so they can agree on a difference that is only the sites' scatter. At 30 sites of ten such defects in three compositions, r²SCAN's search was repeated with up to twice the starts and other random shakes. Of their 55 forms, 51 kept their energy within 0.05 eV. The other four differed by 0.3 to 0.5 eV (20 to 35% of r²SCAN's mean gap), two each way, so a search can miss a lower form. The two that fell were among the five traps beside F or Cl, so the level (+1/−1) may well be too high, there by 0.15 eV. In cells four times as large, relaxed again in r²SCAN at the lower cutoff and with no new search, 55 formation energies moved by 0.13 eV, and 39 levels by 0.12 (root mean squares; both about 9% of that gap). Those of charged added O, of two holes and of two trapped electrons moved by up to 0.5. At the same structures, 16 r²SCAN levels differed in VASP by 0.04 eV, and 47 formation energies by 0.08 (root mean squares; 3 and 6% of that gap). At 15 sites this defect's formation energy at +1 was higher there, by 0.13 eV (9%) on average, for a reason that we haven't traced. From each method's conduction edge, 27 two-electron levels of added O, and of N, F or Cl in an O's place, lay on average 0.60 eV higher in r²SCAN than in the RPA with G₀W₀'s edge, and 0.42 higher in HSE06 (20 and 14% of G₀W₀'s gap). DD-PBE0's and HISS's differed from the RPA's by 2 and 4% of it (root mean squares). No energy or level of this defect in an amorphous film was compared with a measurement, so those and their trends with composition are unchecked. In crystals, the enthalpies of making ZnCl₂, GaCl₃ and InCl₃ from their metals' oxides and Cl₂, with O₂ given off, were compared with measured ones, at 298 K and with r²SCAN's harmonic modes. HSE06's were 0.06 eV off for each Cl (a root mean square; 25% of these small enthalpies), within our bar of 0.2 eV, r²SCAN's 28%, DD-PBE0's 24% and HISS's 9%. HSE06's changes between metals were off by 12% of the measured changes, within our bar of 50%. None has dispersion, which would lower these open crystals, so errors may cancel there. HSE06's gap of amorphous InGaZnO₄ is 21% under measured ones, and DD-PBE0's and HISS's are 8 to 9% over."], "members": [{"member": "In:Ga:Zn = 2:1:0, cooled at 10 K/ps", "note": "Over 7 of 8 sites, with a standard error of about 0.24. At 1 of the 8 sites r²SCAN found no trap for further electrons at the defect. At 5 of the 7 the trap is shallow in r²SCAN, and a larger cell may not hold it. Hops were searched at 8 sites, which lets a form settle lower.", "r²SCAN": 4.09, "HSE06": 3.91, "DD-PBE0": 3.57, "HISS": 3.68, "HSE06, relaxed": 3.87}, {"member": "In:Ga:Zn = 2:1:1, cooled at 10 K/ps", "note": "Over 7 of 8 sites, with a standard error of about 0.23. At 5 of the 7 the trap is shallow in r²SCAN, and a larger cell may not hold it. Hops were searched at 7 sites, which lets a form settle lower.", "r²SCAN": 3.04, "HSE06": 2.95, "DD-PBE0": 2.58, "HISS": 2.81, "HSE06, relaxed": 2.89}, {"member": "In:Ga:Zn = 4:2:3, cooled at 10 K/ps", "note": "Over 6 of 6 sites, with a standard error of about 0.32. At 6 of the 6 the trap is shallow in r²SCAN, and a larger cell may not hold it. Hops were searched at 5 sites, which lets a form settle lower.", "r²SCAN": 3.57, "HSE06": 3.46, "DD-PBE0": 3.1, "HISS": 3.29, "HSE06, relaxed": 3.41}, {"member": "In:Ga:Zn = 2:1:2, cooled at 10 K/ps", "note": "Over 6 of 7 sites, with a standard error of about 0.61. At 5 of the 6 the trap is shallow in r²SCAN, and a larger cell may not hold it. Hops were searched at 7 sites, which lets a form settle lower.", "r²SCAN": 3.64, "HSE06": 3.57, "DD-PBE0": 3.23, "HISS": 3.51, "HSE06, relaxed": 3.54}], "agreement": {"margin": 0.86, "all methods": {"on_each_member's_sign": {"agree": 4, "disagree": 0}, "on_each_pair's_order": {"agree": 1, "disagree": 0, "too_close_to_tell": 5}}, "HSE06 against r²SCAN": {"on_each_member's_sign": {"agree": 4, "disagree": 0}, "on_each_pair's_order": {"agree": 1, "disagree": 0, "too_close_to_tell": 5}, "mean_difference": -0.112, "mean_absolute_difference_as_percent_of_the_mean_size": 3.1, "mean_absolute_difference_in_changes_between_members_as_percent_of_their_mean_size": null}, "DD-PBE0 against r²SCAN": {"on_each_member's_sign": {"agree": 4, "disagree": 0}, "on_each_pair's_order": {"agree": 1, "disagree": 0, "too_close_to_tell": 5}, "mean_difference": -0.465, "mean_absolute_difference_as_percent_of_the_mean_size": 13.0, "mean_absolute_difference_in_changes_between_members_as_percent_of_their_mean_size": null}, "HISS against r²SCAN": {"on_each_member's_sign": {"agree": 4, "disagree": 0}, "on_each_pair's_order": {"agree": 1, "disagree": 0, "too_close_to_tell": 5}, "mean_difference": -0.262, "mean_absolute_difference_as_percent_of_the_mean_size": 7.3, "mean_absolute_difference_in_changes_between_members_as_percent_of_their_mean_size": null}, "HSE06, relaxed against r²SCAN": {"on_each_member's_sign": {"agree": 4, "disagree": 0}, "on_each_pair's_order": {"agree": 1, "disagree": 0, "too_close_to_tell": 5}, "mean_difference": -0.157, "mean_absolute_difference_as_percent_of_the_mean_size": 4.4, "mean_absolute_difference_in_changes_between_members_as_percent_of_their_mean_size": null}}}, {"quantity": "the mean over sites of the Fermi level at which the ion at charge +1 would take two electrons and part into a neutral vacancy and a distant ion, from the conduction edge, in eV", "methods_and_checks": ["Plane-wave PAW DFT in our DFT code, in periodic amorphous cells of about 72 metal atoms that a learned potential quenched and r²SCAN relaxed. r²SCAN found the structures, and the hybrids are single points there. DD-PBE0 has 1/ε∞ of exact exchange, and HISS is a double range-separated hybrid. Each site is an O that was chosen at random, apart from its cell's others. \"HSE06, relaxed\" is no single point, but has each structure converged again in HSE06. At each charge DFT relaxed starting structures about the site. Where a first round of those gave a form of the wanted sort, with an even number of electrons, a learned potential proposed more. The lowest form of that sort was taken, which needn't be the lowest in the cell. Where hops were searched, it then settled, step by step, into any lower minimum that it reaches with its charge kept, either over less than 0.2 eV or, if that minimum is no hop away, by a way no higher than its lowest hop. The film wasn't annealed about it. At +1 it's the ion Cl⁻ at the chosen O's site, or within 2.5 Å of it. At −1, r²SCAN searched for a form that traps two further electrons on metals, of which one lies within 4.2 Å of that site or of the ion. Where there is none, or the level (+1/−1) lies over the conduction edge, it's a shallow donor as far as this search shows, and any such trap is at most metastable. Its starts had the ion at or beside its site, so that form and level are for an ion that has had no time to diffuse away. Parting into a neutral vacancy and a distant ion is often lower, and is estimated apart, where both were calculated. That adds the vacancy's formation energy to that of the added ion that is its cell's lowest in r²SCAN, with no interaction or barrier. Charge 0 wasn't searched, since all three traps of one electron that we tested gave it to the band in a larger cell. A formation energy has the Fermi level at the same method's conduction edge, counts Cl from ½Cl₂ and O from ½O₂ at rest, and has Kumagai and Oba's correction for a charge's images. A level (q/q′) is the Fermi level at which those charges' lowest forms tie. Unless they say otherwise, levels are counted from the same method's conduction edge in the perfect cell, with its atoms at rest, so a positive one is in the band. The valence edge is that cell's highest filled level, and a level under it means that the holes would rather be in the band. Two charges' forms may lie at different places, and what is calculated from both then includes the energy of that move. A site that has no such form, as one that traps nothing, has no value. Two sites that lead to one form count once. The methods share their sites, so they can agree on a difference that is only the sites' scatter. At 30 sites of ten such defects in three compositions, r²SCAN's search was repeated with up to twice the starts and other random shakes. Of their 55 forms, 51 kept their energy within 0.05 eV. The other four differed by 0.3 to 0.5 eV (20 to 35% of r²SCAN's mean gap), two each way, so a search can miss a lower form. The two that fell were among the five traps beside F or Cl, so the level (+1/−1) may well be too high, there by 0.15 eV. In cells four times as large, relaxed again in r²SCAN at the lower cutoff and with no new search, 55 formation energies moved by 0.13 eV, and 39 levels by 0.12 (root mean squares; both about 9% of that gap). Those of charged added O, of two holes and of two trapped electrons moved by up to 0.5. At the same structures, 16 r²SCAN levels differed in VASP by 0.04 eV, and 47 formation energies by 0.08 (root mean squares; 3 and 6% of that gap). At 15 sites this defect's formation energy at +1 was higher there, by 0.13 eV (9%) on average, for a reason that we haven't traced. From each method's conduction edge, 27 two-electron levels of added O, and of N, F or Cl in an O's place, lay on average 0.60 eV higher in r²SCAN than in the RPA with G₀W₀'s edge, and 0.42 higher in HSE06 (20 and 14% of G₀W₀'s gap). DD-PBE0's and HISS's differed from the RPA's by 2 and 4% of it (root mean squares). No energy or level of this defect in an amorphous film was compared with a measurement, so those and their trends with composition are unchecked. In crystals, the enthalpies of making ZnCl₂, GaCl₃ and InCl₃ from their metals' oxides and Cl₂, with O₂ given off, were compared with measured ones, at 298 K and with r²SCAN's harmonic modes. HSE06's were 0.06 eV off for each Cl (a root mean square; 25% of these small enthalpies), within our bar of 0.2 eV, r²SCAN's 28%, DD-PBE0's 24% and HISS's 9%. HSE06's changes between metals were off by 12% of the measured changes, within our bar of 50%. None has dispersion, which would lower these open crystals, so errors may cancel there. HSE06's gap of amorphous InGaZnO₄ is 21% under measured ones, and DD-PBE0's and HISS's are 8 to 9% over."], "members": [{"member": "In:Ga:Zn = 2:1:0, cooled at 10 K/ps", "note": "Over 4 of 8 sites, with a standard error of about 0.17. Those that have it needn't be typical. At 2 of the 4 the vacancy is shallow in r²SCAN. Hops were searched at 8 sites, which lets a form settle lower.", "r²SCAN": 0.91, "HSE06": 0.76, "DD-PBE0": 0.43, "HISS": 0.44, "HSE06, relaxed": 0.72}, {"member": "In:Ga:Zn = 2:1:1, cooled at 10 K/ps", "note": "Over 6 of 8 sites, with a standard error of about 0.11. Those that have it needn't be typical. Hops were searched at 7 sites, which lets a form settle lower.", "r²SCAN": 0.51, "HSE06": 0.36, "DD-PBE0": 0.01, "HISS": 0.11, "HSE06, relaxed": 0.33}, {"member": "In:Ga:Zn = 4:2:3, cooled at 10 K/ps", "note": "Over 5 of 6 sites, with a standard error of about 0.08. At 2 of the 5 the vacancy is shallow in r²SCAN. Hops were searched at 5 sites, which lets a form settle lower.", "r²SCAN": 0.72, "HSE06": 0.53, "DD-PBE0": 0.18, "HISS": 0.27, "HSE06, relaxed": 0.49}, {"member": "In:Ga:Zn = 2:1:2, cooled at 10 K/ps", "note": "Over 7 of 7 sites, with a standard error of about 0.10. At 2 of the 7 the vacancy is shallow in r²SCAN. Hops were searched at 7 sites, which lets a form settle lower.", "r²SCAN": 0.77, "HSE06": 0.57, "DD-PBE0": 0.22, "HISS": 0.29, "HSE06, relaxed": 0.53}], "agreement": {"margin": 0.24, "all methods": {"on_each_member's_sign": {"agree": 1, "disagree": 0, "too_close_to_tell": 3}, "on_each_pair's_order": {"agree": 1, "disagree": 0, "too_close_to_tell": 5}}, "HSE06 against r²SCAN": {"on_each_member's_sign": {"agree": 4, "disagree": 0}, "on_each_pair's_order": {"agree": 1, "disagree": 0, "too_close_to_tell": 5}, "mean_difference": -0.173, "mean_absolute_difference_as_percent_of_the_mean_size": 23.7, "mean_absolute_difference_in_changes_between_members_as_percent_of_their_mean_size": null}, "DD-PBE0 against r²SCAN": {"on_each_member's_sign": {"agree": 1, "disagree": 0, "too_close_to_tell": 3}, "on_each_pair's_order": {"agree": 1, "disagree": 0, "too_close_to_tell": 5}, "mean_difference": -0.518, "mean_absolute_difference_as_percent_of_the_mean_size": 71.1, "mean_absolute_difference_in_changes_between_members_as_percent_of_their_mean_size": null}, "HISS against r²SCAN": {"on_each_member's_sign": {"agree": 3, "disagree": 0, "too_close_to_tell": 1}, "on_each_pair's_order": {"agree": 1, "disagree": 0, "too_close_to_tell": 5}, "mean_difference": -0.45, "mean_absolute_difference_as_percent_of_the_mean_size": 61.9, "mean_absolute_difference_in_changes_between_members_as_percent_of_their_mean_size": null}, "HSE06, relaxed against r²SCAN": {"on_each_member's_sign": {"agree": 4, "disagree": 0}, "on_each_pair's_order": {"agree": 1, "disagree": 0, "too_close_to_tell": 5}, "mean_difference": -0.21, "mean_absolute_difference_as_percent_of_the_mean_size": 28.9, "mean_absolute_difference_in_changes_between_members_as_percent_of_their_mean_size": null}}}, {"quantity": "the mean over sites of the energy of filling the same site's vacancy from ½Cl₂, from charge 0 to +1, with electrons at the conduction edge, in eV", "methods_and_checks": ["Plane-wave PAW DFT in our DFT code, in periodic amorphous cells of about 72 metal atoms that a learned potential quenched and r²SCAN relaxed. r²SCAN found the structures, and the hybrids are single points there. DD-PBE0 has 1/ε∞ of exact exchange, and HISS is a double range-separated hybrid. Each site is an O that was chosen at random, apart from its cell's others. \"HSE06, relaxed\" is no single point, but has each structure converged again in HSE06. At each charge DFT relaxed starting structures about the site. Where a first round of those gave a form of the wanted sort, with an even number of electrons, a learned potential proposed more. The lowest form of that sort was taken, which needn't be the lowest in the cell. Where hops were searched, it then settled, step by step, into any lower minimum that it reaches with its charge kept, either over less than 0.2 eV or, if that minimum is no hop away, by a way no higher than its lowest hop. The film wasn't annealed about it. At +1 it's the ion Cl⁻ at the chosen O's site, or within 2.5 Å of it. At −1, r²SCAN searched for a form that traps two further electrons on metals, of which one lies within 4.2 Å of that site or of the ion. Where there is none, or the level (+1/−1) lies over the conduction edge, it's a shallow donor as far as this search shows, and any such trap is at most metastable. Its starts had the ion at or beside its site, so that form and level are for an ion that has had no time to diffuse away. Parting into a neutral vacancy and a distant ion is often lower, and is estimated apart, where both were calculated. That adds the vacancy's formation energy to that of the added ion that is its cell's lowest in r²SCAN, with no interaction or barrier. Charge 0 wasn't searched, since all three traps of one electron that we tested gave it to the band in a larger cell. A formation energy has the Fermi level at the same method's conduction edge, counts Cl from ½Cl₂ and O from ½O₂ at rest, and has Kumagai and Oba's correction for a charge's images. A level (q/q′) is the Fermi level at which those charges' lowest forms tie. Unless they say otherwise, levels are counted from the same method's conduction edge in the perfect cell, with its atoms at rest, so a positive one is in the band. The valence edge is that cell's highest filled level, and a level under it means that the holes would rather be in the band. Two charges' forms may lie at different places, and what is calculated from both then includes the energy of that move. A site that has no such form, as one that traps nothing, has no value. Two sites that lead to one form count once. The methods share their sites, so they can agree on a difference that is only the sites' scatter. At 30 sites of ten such defects in three compositions, r²SCAN's search was repeated with up to twice the starts and other random shakes. Of their 55 forms, 51 kept their energy within 0.05 eV. The other four differed by 0.3 to 0.5 eV (20 to 35% of r²SCAN's mean gap), two each way, so a search can miss a lower form. The two that fell were among the five traps beside F or Cl, so the level (+1/−1) may well be too high, there by 0.15 eV. In cells four times as large, relaxed again in r²SCAN at the lower cutoff and with no new search, 55 formation energies moved by 0.13 eV, and 39 levels by 0.12 (root mean squares; both about 9% of that gap). Those of charged added O, of two holes and of two trapped electrons moved by up to 0.5. At the same structures, 16 r²SCAN levels differed in VASP by 0.04 eV, and 47 formation energies by 0.08 (root mean squares; 3 and 6% of that gap). At 15 sites this defect's formation energy at +1 was higher there, by 0.13 eV (9%) on average, for a reason that we haven't traced. From each method's conduction edge, 27 two-electron levels of added O, and of N, F or Cl in an O's place, lay on average 0.60 eV higher in r²SCAN than in the RPA with G₀W₀'s edge, and 0.42 higher in HSE06 (20 and 14% of G₀W₀'s gap). DD-PBE0's and HISS's differed from the RPA's by 2 and 4% of it (root mean squares). No energy or level of this defect in an amorphous film was compared with a measurement, so those and their trends with composition are unchecked. In crystals, the enthalpies of making ZnCl₂, GaCl₃ and InCl₃ from their metals' oxides and Cl₂, with O₂ given off, were compared with measured ones, at 298 K and with r²SCAN's harmonic modes. HSE06's were 0.06 eV off for each Cl (a root mean square; 25% of these small enthalpies), within our bar of 0.2 eV, r²SCAN's 28%, DD-PBE0's 24% and HISS's 9%. HSE06's changes between metals were off by 12% of the measured changes, within our bar of 50%. None has dispersion, which would lower these open crystals, so errors may cancel there. HSE06's gap of amorphous InGaZnO₄ is 21% under measured ones, and DD-PBE0's and HISS's are 8 to 9% over."], "members": [{"member": "In:Ga:Zn = 2:1:0, cooled at 10 K/ps", "note": "Over 4 of 8 sites, with a standard error of about 0.34. Those that have it needn't be typical. Hops were searched at 8 sites, which lets a form settle lower.", "r²SCAN": -2.28, "HSE06": -1.9, "DD-PBE0": -1.62, "HISS": -2.0, "HSE06, relaxed": -1.85}, {"member": "In:Ga:Zn = 2:1:1, cooled at 10 K/ps", "note": "Over 6 of 8 sites, with a standard error of about 0.22. Those that have it needn't be typical. Hops were searched at 7 sites, which lets a form settle lower.", "r²SCAN": -2.07, "HSE06": -1.63, "DD-PBE0": -1.32, "HISS": -1.66, "HSE06, relaxed": -1.6}, {"member": "In:Ga:Zn = 4:2:3, cooled at 10 K/ps", "note": "Over 5 of 6 sites, with a standard error of about 0.09. Hops were searched at 5 sites, which lets a form settle lower.", "r²SCAN": -2.11, "HSE06": -1.63, "DD-PBE0": -1.34, "HISS": -1.69, "HSE06, relaxed": -1.58}, {"member": "In:Ga:Zn = 2:1:2, cooled at 10 K/ps", "note": "Over 7 of 7 sites, with a standard error of about 0.22. Hops were searched at 7 sites, which lets a form settle lower.", "r²SCAN": -2.37, "HSE06": -1.85, "DD-PBE0": -1.55, "HISS": -1.89, "HSE06, relaxed": -1.8}], "agreement": {"margin": 0.48, "all methods": {"on_each_member's_sign": {"agree": 4, "disagree": 0}, "on_each_pair's_order": {"agree": 0, "disagree": 0, "too_close_to_tell": 6}}, "HSE06 against r²SCAN": {"on_each_member's_sign": {"agree": 4, "disagree": 0}, "on_each_pair's_order": {"agree": 0, "disagree": 0, "too_close_to_tell": 6}, "mean_difference": 0.455, "mean_absolute_difference_as_percent_of_the_mean_size": 20.6, "mean_absolute_difference_in_changes_between_members_as_percent_of_their_mean_size": null}, "DD-PBE0 against r²SCAN": {"on_each_member's_sign": {"agree": 4, "disagree": 0}, "on_each_pair's_order": {"agree": 0, "disagree": 0, "too_close_to_tell": 6}, "mean_difference": 0.75, "mean_absolute_difference_as_percent_of_the_mean_size": 34.0, "mean_absolute_difference_in_changes_between_members_as_percent_of_their_mean_size": null}, "HISS against r²SCAN": {"on_each_member's_sign": {"agree": 4, "disagree": 0}, "on_each_pair's_order": {"agree": 0, "disagree": 0, "too_close_to_tell": 6}, "mean_difference": 0.397, "mean_absolute_difference_as_percent_of_the_mean_size": 18.0, "mean_absolute_difference_in_changes_between_members_as_percent_of_their_mean_size": null}, "HSE06, relaxed against r²SCAN": {"on_each_member's_sign": {"agree": 4, "disagree": 0}, "on_each_pair's_order": {"agree": 0, "disagree": 0, "too_close_to_tell": 6}, "mean_difference": 0.5, "mean_absolute_difference_as_percent_of_the_mean_size": 22.7, "mean_absolute_difference_in_changes_between_members_as_percent_of_their_mean_size": null}}}, {"quantity": "the mean over sites of the energy of filling the same site's vacancy from ½Cl₂, from charge +2 to +1, with electrons at the conduction edge, in eV", "methods_and_checks": ["Plane-wave PAW DFT in our DFT code, in periodic amorphous cells of about 72 metal atoms that a learned potential quenched and r²SCAN relaxed. r²SCAN found the structures, and the hybrids are single points there. DD-PBE0 has 1/ε∞ of exact exchange, and HISS is a double range-separated hybrid. Each site is an O that was chosen at random, apart from its cell's others. \"HSE06, relaxed\" is no single point, but has each structure converged again in HSE06. At each charge DFT relaxed starting structures about the site. Where a first round of those gave a form of the wanted sort, with an even number of electrons, a learned potential proposed more. The lowest form of that sort was taken, which needn't be the lowest in the cell. Where hops were searched, it then settled, step by step, into any lower minimum that it reaches with its charge kept, either over less than 0.2 eV or, if that minimum is no hop away, by a way no higher than its lowest hop. The film wasn't annealed about it. At +1 it's the ion Cl⁻ at the chosen O's site, or within 2.5 Å of it. At −1, r²SCAN searched for a form that traps two further electrons on metals, of which one lies within 4.2 Å of that site or of the ion. Where there is none, or the level (+1/−1) lies over the conduction edge, it's a shallow donor as far as this search shows, and any such trap is at most metastable. Its starts had the ion at or beside its site, so that form and level are for an ion that has had no time to diffuse away. Parting into a neutral vacancy and a distant ion is often lower, and is estimated apart, where both were calculated. That adds the vacancy's formation energy to that of the added ion that is its cell's lowest in r²SCAN, with no interaction or barrier. Charge 0 wasn't searched, since all three traps of one electron that we tested gave it to the band in a larger cell. A formation energy has the Fermi level at the same method's conduction edge, counts Cl from ½Cl₂ and O from ½O₂ at rest, and has Kumagai and Oba's correction for a charge's images. A level (q/q′) is the Fermi level at which those charges' lowest forms tie. Unless they say otherwise, levels are counted from the same method's conduction edge in the perfect cell, with its atoms at rest, so a positive one is in the band. The valence edge is that cell's highest filled level, and a level under it means that the holes would rather be in the band. Two charges' forms may lie at different places, and what is calculated from both then includes the energy of that move. A site that has no such form, as one that traps nothing, has no value. Two sites that lead to one form count once. The methods share their sites, so they can agree on a difference that is only the sites' scatter. At 30 sites of ten such defects in three compositions, r²SCAN's search was repeated with up to twice the starts and other random shakes. Of their 55 forms, 51 kept their energy within 0.05 eV. The other four differed by 0.3 to 0.5 eV (20 to 35% of r²SCAN's mean gap), two each way, so a search can miss a lower form. The two that fell were among the five traps beside F or Cl, so the level (+1/−1) may well be too high, there by 0.15 eV. In cells four times as large, relaxed again in r²SCAN at the lower cutoff and with no new search, 55 formation energies moved by 0.13 eV, and 39 levels by 0.12 (root mean squares; both about 9% of that gap). Those of charged added O, of two holes and of two trapped electrons moved by up to 0.5. At the same structures, 16 r²SCAN levels differed in VASP by 0.04 eV, and 47 formation energies by 0.08 (root mean squares; 3 and 6% of that gap). At 15 sites this defect's formation energy at +1 was higher there, by 0.13 eV (9%) on average, for a reason that we haven't traced. From each method's conduction edge, 27 two-electron levels of added O, and of N, F or Cl in an O's place, lay on average 0.60 eV higher in r²SCAN than in the RPA with G₀W₀'s edge, and 0.42 higher in HSE06 (20 and 14% of G₀W₀'s gap). DD-PBE0's and HISS's differed from the RPA's by 2 and 4% of it (root mean squares). No energy or level of this defect in an amorphous film was compared with a measurement, so those and their trends with composition are unchecked. In crystals, the enthalpies of making ZnCl₂, GaCl₃ and InCl₃ from their metals' oxides and Cl₂, with O₂ given off, were compared with measured ones, at 298 K and with r²SCAN's harmonic modes. HSE06's were 0.06 eV off for each Cl (a root mean square; 25% of these small enthalpies), within our bar of 0.2 eV, r²SCAN's 28%, DD-PBE0's 24% and HISS's 9%. HSE06's changes between metals were off by 12% of the measured changes, within our bar of 50%. None has dispersion, which would lower these open crystals, so errors may cancel there. HSE06's gap of amorphous InGaZnO₄ is 21% under measured ones, and DD-PBE0's and HISS's are 8 to 9% over."], "members": [{"member": "In:Ga:Zn = 2:1:0, cooled at 10 K/ps", "note": "Over 4 of 8 sites, with a standard error of about 0.21. Those that have it needn't be typical. Hops were searched at 8 sites, which lets a form settle lower."}, {"member": "In:Ga:Zn = 2:1:1, cooled at 10 K/ps", "note": "Over 6 of 8 sites, with a standard error of about 0.28. Those that have it needn't be typical. Hops were searched at 7 sites, which lets a form settle lower.", "r²SCAN": -1.75, "HSE06": -1.75, "DD-PBE0": -2.18, "HISS": -2.52, "HSE06, relaxed": -1.78}, {"member": "In:Ga:Zn = 4:2:3, cooled at 10 K/ps", "note": "Over 5 of 6 sites, with a standard error of about 0.23. Hops were searched at 5 sites, which lets a form settle lower.", "r²SCAN": -1.48, "HSE06": -1.37, "DD-PBE0": -1.79, "HISS": -2.01, "HSE06, relaxed": -1.4}, {"member": "In:Ga:Zn = 2:1:2, cooled at 10 K/ps", "note": "Over 6 of 7 sites, with a standard error of about 0.22. Hops were searched at 7 sites, which lets a form settle lower.", "r²SCAN": -1.99, "HSE06": -1.85, "DD-PBE0": -2.25, "HISS": -2.47, "HSE06, relaxed": -1.87}]}]}